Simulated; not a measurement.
{"title": "Selective deposition: a molecule's loss from a full layer of PhSH [benzenethiol] on bare Cu(111), by H₂O [water]", "notation": "A star marks what is bound to the surface. Where an atom or a bond is called the face's, it may be the layer's.", "scope": "Only a few sorts of loss were searched, and “the by-product” is whatever leaves the layer. The co-reactant has to react within the layer. Any that splits elsewhere on the metal and diffuses in is left out. No other isomer of what leaves was searched.", "series": [{"series": "Selective deposition: a molecule's loss from a layer of PhSH [benzenethiol] on each surface, by H₂O [water]", "what_changes": "the surface"}, {"series": "Selective deposition: a molecule's loss from a layer of each inhibitor on bare Cu(111), by H₂O [water]", "what_changes": "the inhibitor"}, {"series": "Selective deposition: a molecule's loss from a layer of PhSH [benzenethiol] on bare Cu(111), by each co-reactant", "what_changes": "the co-reactant"}], "method": {"slab": "The slab was cut from the bulk crystal, with 4 atomic layers. The lowest 2 are held at the bulk's places. Its pattern was then repeated in a wider cell. It carries a layer of C₆H₅S from PhSH, held by S–Cu bonds (PhSH → C₆H₅S* + ½ H₂), with 8 in the cell, or 5.4 per nm². Learned potentials proposed that packing, and it's full by our own criterion. For each sort of loss up to three molecules were tried, from the half that the potential finds better held (or the nearest pairs, for a disulfide), and the easiest is given. A weaker one may go sooner, and the last ones later. For this record DFT relaxed all but the 54 held atoms of the slab's 204 (Cu₁₀₈C₄₈H₄₀S₈), in a periodic cell of 13.08 by 13.08 Å at 120° (1.48 nm²) that is 30 Å high.", "dft": "Plane-wave PAW DFT, with a cutoff of 540 eV (around which the plane waves fade out), a 2×2 mesh of k-points shifted from Γ by 0.5 and 0.5 of a step, Gaussian smearing of 0.2 eV and a dipole correction. Each gas is one molecule in a box, at the same cutoff. Structures were converged on r²SCAN+rVV10's own forces, to 0.03 eV/Å unless a doubt says otherwise, by our optimiser, in which a learned potential only chooses the next point. Each energy is then a single point with a search for lower electronic states, magnetic ones included. The values in optB88-vdW, rev-vdW-DF2 and RPBE are such single points on r²SCAN+rVV10's structures, and not those methods' own minima or saddles. RPBE has no dispersion term, so can put a state that dispersion binds, as it does a large adsorbed molecule, far too high.", "search_for_poses": "The bound state is the lowest unreacted one that the searches for reactions met, so only places near the reacting sites were tried.", "search_for_reactions": "The sorts of reaction were chosen by rule, from the molecule's groups and the face's sites. Each was searched with the potential PET-MAD (PET-MAD-S 1.6, learned from r²SCAN without spin), with D3(BJ) added, from many docked starts at a few sites of each kind, by climbing from half-made bonds and by driving them. DFT followed the likeliest paths of the likeliest sorts, going by their tops and by how firmly their products are held. A product is its own path's, and a lower one may lie at another site. A saddle has a negative curvature in DFT, and was followed down on both sides. No barrier was searched for between the gas, the bound state and a path's own start. A lower path, or another reaction altogether, may exist.", "warnings": "The optimiser's points go through the program's interface for dynamics, which can warn of a trajectory's energy whenever the search jumps to an unrelated structure. A real change of electronic state at a given structure shows against its single point, and is then listed as a doubt.", "states": "All of these are r²SCAN+rVV10's, unless a key names another method. An atom's number is its place in the cell, and a bonded neighbour is any atom within about 1.3 times the sum of the covalent radii, which at a saddle can be a mere contact. Energies count from the surface before the step, with any arriving gas far away. An imaginary wavenumber is from DFT's curvature along a direction that the optimiser's model gave, so its size is a lower limit. Where a molecule has no bound empty level, its LUMO is a state of its box. A d band's centre is taken from 10 eV below the Fermi level to 5 eV above. The dipole is the whole cell's, and is positive where its positive end is on top. Lists of vibrations hold the other atoms still, and so can give a smaller imaginary one. Positions are those of the molecule and the atoms that hold it, with the vacuum along +z."}, "known_errors": ["This method's transition states missed our check against measurements: r²SCAN+rVV10 put 18 of 19, mostly of small molecules on silicon and metals, lower against the gas than experiments do, and was off by 0.38 eV on average (76% of their mean size, or 3.7 decades in a rate at 250 °C), and rev-vdW-DF2 by 0.30 eV (59%). A second check judged r²SCAN+rVV10's mean errors by pass marks that we fixed beforehand. Its measurements are mostly of small molecules, and its desorptions mostly of weakly bound ones, near 200 K. The 55 free-energy barriers to desorption from metals were 22% off, mostly too high, which passes, but is no better than guessing one value for all (rev-vdW-DF2 was 30% off, mostly too low, and misses). Without Au and Ag r²SCAN+rVV10's error is 32%, which would miss. The 31 on bare oxides and graphite were 18% off, which passes (rev-vdW-DF2 was 29% off, and misses). The 20 prefactors of desorption were 1.5 decades off, mostly too high, which only just passes, but is no better than guessing one value for all. The 16 free-energy barriers to a first reaction on metals were 26% off, mostly too low, which misses (rev-vdW-DF2 was 26% off, mostly too low, and misses). The 14 free-energy barriers to a layer's decomposition on metals were 51% off, mostly too high, which misses, and is no better than guessing one value for all (rev-vdW-DF2 was 50% off, and misses). The worst was four times too high, in a perfect layer that left its fragments no free site, and 3 more layers gave no value. The 10 chances that a precursor reacts at a collision were 4.2 decades off, too high in 8, which misses, and is no better than guessing one value for all (rev-vdW-DF2 was 4.0 decades off, too high in 8, and misses). About half of those references are our estimates from the dose that saturates a face, whereas the calculation is for its best site. The 12 chances that H₂ or CH₄ reacts at a collision with a metal were 1.6 decades off, too high in 12, which passes (rev-vdW-DF2 was 1.0 decades off, too high in 10, and passes). The 43 full layers' densities were 27% off, which misses. On metals the outcome was right for 42 of 43 molecules that react on heating, and 18 of 27 that leave whole, which misses. Another 5 of its slowest cases hadn't ended. No rate was checked for a precursor of Mo, Ru or Hf, on a native oxide, or for any precursor on a layer.", "Outside the rates, energies are electronic ones, extrapolated to no smearing, with no zero-point, thermal or entropy terms and no spin–orbit coupling. They hold for this slab and coverage, and the slab's size wasn't varied for this case.", "The layer is one small, perfect patch, and its neighbours' rearranging adds noise to every energy. A molecule beside a gap, a step or an earlier loss may go much sooner. One that has made further bonds to the face or to its neighbours, which this layer leaves out, may go much later.", "These are calculated steps on ideal slabs, and no forecast of whether or where a film grows, even where the methods agree. A rule that we built on such steps called 22 of 50 published cases of selective deposition rightly (44%), where always saying “no selectivity” gets 25."], "doubts": ["Some of these results are doubtful; see the notes after them."], "binding": {"value": {"quantity": "adsorption energy, which is negative where it binds. With its sign turned it's the barrier to desorption, if none lies in the way of adsorption", "eV": {"r²SCAN+rVV10": -0.05, "optB88-vdW": 0.11, "rev-vdW-DF2": 0.14, "RPBE": 0.8}, "agreement": "The slab's 3 methods with dispersion disagree on the sign, and span 0.19 eV, about a value near zero. RPBE, without dispersion, has the opposite sign to r²SCAN+rVV10."}, "held_by": "1 bond between its O and the face's Cu and 2 hydrogen bonds between its H and the face's S", "shortest_distances_Å": {"its O to the face's Cu": 2.13, "its H to the face's S": 2.13}, "states": {"the surface alone": {"bonded_neighbours_Å": {"Cu86": "9 Cu at 2.47 to 2.57, S193 2.67", "S193": "C194 1.78, Cu90 2.21, Cu91 2.34, Cu86 2.67"}, "bader_charges_e": {"Cu86": 0.08, "S193": -0.37}, "work_function_eV": 3.29, "d_band_centres_from_the_fermi_level_eV": {"Cu86": -2.74}, "dipole_e_Å": 1.35}, "the free molecule": {"bonded_neighbours_Å": {"O205": "H206 0.96, H207 0.96", "H206": "O205 0.96"}, "bader_charges_e": {"O205": -1.13, "H206": 0.57}, "homo_lumo_gap_eV": {"r²SCAN+rVV10": 7.22}}, "the bound molecule": {"bonded_neighbours_Å": {"Cu86": "O205 2.13, 9 Cu at 2.48 to 2.54", "S193": "C194 1.79, Cu95 2.33, Cu90 2.33, Cu108 2.34", "O205": "H207 0.97, H206 0.98, Cu86 2.13", "H206": "O205 0.98"}, "bader_charges_e": {"Cu86": 0.17, "S193": -0.47, "O205": -1.19, "H206": 0.58, "sum over the atoms from the gas": -0.01}, "work_function_eV": 3.23, "dipole_e_Å": 1.39}}, "vibrations": {"method": "r²SCAN+rVV10, harmonic, with imaginary wavenumbers written as negative", "moving_atoms": "H3O", "zero_point_energy_less_the_reactants_eV": 0.1, "wavenumbers_per_cm": [3624, 3295, 3087, 1561, 1225, 894, 743, 500, 366, 260, 246, 144]}, "positions_Å": "Cu86 7.30 12.54 12.17; Cu90 7.23 10.06 12.06; Cu95 9.51 8.82 12.16; Cu108 7.26 7.55 12.22; S193 8.02 8.93 13.95; C194 7.80 8.74 15.71; O205 7.71 12.01 14.18; H206 7.88 11.04 14.21; H207 8.51 12.45 14.51"}, "reactions": [{"sort": "the group's replacement by the co-reactant", "equation": "C₆H₅S* + H₂O → PhSH + OH*", "reacting_bonds": {"where_the_path's_search_began": "at a Cu atom bonded to nine Cu, for the first molecule that was tried", "bonds_to_form": ["H206–S109"], "bonds_to_break": ["O205–H206"], "pairs_that_the_search_drew_together": ["O205–Cu108"], "bonds_free_to_break_or_stay": ["S109–Cu89", "S109–Cu93", "S109–Cu94"]}, "outcome": "One saddle was found on the path.", "values": [{"quantity": "barrier, from the bound molecule to the highest saddle", "eV": {"r²SCAN+rVV10": 0.74, "optB88-vdW": 0.58, "rev-vdW-DF2": 0.62, "RPBE": 0.39}, "agreement": "The slab's 3 methods with dispersion span 0.16 eV, or 22% of r²SCAN+rVV10's value."}, {"quantity": "energy of the highest saddle, from the reactants apart", "eV": {"r²SCAN+rVV10": 0.69, "optB88-vdW": 0.69, "rev-vdW-DF2": 0.76, "RPBE": 1.19}, "agreement": "The slab's 3 methods with dispersion agree on the sign, and span 0.07 eV, or 10% of r²SCAN+rVV10's value. RPBE, without dispersion, has the same sign as r²SCAN+rVV10."}, {"quantity": "reaction energy with all the products on the surface, from the reactants apart", "eV": {"r²SCAN+rVV10": 0.58, "optB88-vdW": 0.5, "rev-vdW-DF2": 0.63, "RPBE": 0.74}, "agreement": "The slab's 3 methods with dispersion agree on the sign, and span 0.13 eV, or 22% of r²SCAN+rVV10's value. RPBE, without dispersion, has the same sign as r²SCAN+rVV10."}, {"quantity": "reaction energy with the by-product in the gas, from the reactants apart", "eV": {"r²SCAN+rVV10": 0.98, "optB88-vdW": 0.92, "rev-vdW-DF2": 0.82, "RPBE": -1.59}, "agreement": "The slab's 3 methods with dispersion agree on the sign, and span 0.16 eV, or 16% of r²SCAN+rVV10's value. RPBE, without dispersion, has the opposite sign to r²SCAN+rVV10."}, {"quantity": "desorption energy of the by-product, which includes the surface's relaxation afterwards, with no barrier searched for", "eV": {"r²SCAN+rVV10": 0.4, "optB88-vdW": 0.41, "rev-vdW-DF2": 0.19, "RPBE": -2.33}, "agreement": "The slab's 3 methods with dispersion agree on the sign, and span 0.22 eV, or 55% of r²SCAN+rVV10's value. RPBE, without dispersion, has the opposite sign to r²SCAN+rVV10."}], "states": [{"state": "the path's start", "is": "a minimum", "energy_eV": 0.11, "lengths_Å": {"H206–S109": 2.12, "O205–H206": 0.98, "O205–Cu108": 2.16, "S109–Cu89": 2.35, "S109–Cu93": 2.31, "S109–Cu94": 2.32}}, {"state": "the saddle", "is": "a saddle", "energy_eV": 0.69, "lengths_Å": {"H206–S109": 1.48, "O205–H206": 1.4, "O205–Cu108": 2.12, "S109–Cu89": 2.99, "S109–Cu93": 2.59, "S109–Cu94": 2.77}, "angles_deg": {"O205–H206–S109": 167, "Cu89–S109–H206": 47, "Cu93–S109–H206": 99, "Cu94–S109–H206": 83}, "imaginary_wavenumber_per_cm": 397, "bonded_neighbours_Å": {"Cu89": "O205 2.08, 9 Cu at 2.45 to 2.57", "Cu93": "9 Cu at 2.48 to 2.57, S109 2.59", "Cu94": "9 Cu at 2.47 to 2.55", "Cu108": "O205 2.12, 9 Cu at 2.47 to 2.59", "S109": "H206 1.48, C110 1.79, Cu93 2.59", "O205": "H207 0.97, Cu89 2.08, Cu108 2.12", "H206": "S109 1.48"}, "bader_charges_e": {"Cu89": 0.17, "Cu93": 0.1, "Cu94": 0.06, "Cu108": 0.18, "S109": -0.31, "O205": -1.16, "H206": 0.35}, "work_function_eV": 3.29, "dipole_e_Å": 1.34}, {"state": "the path's end", "is": "a minimum", "energy_eV": 0.58, "lengths_Å": {"H206–S109": 1.35, "O205–H206": 2.01, "O205–Cu108": 2.02, "S109–Cu89": 3.41, "S109–Cu93": 3.11, "S109–Cu94": 3.48}, "bonded_neighbours_Å": {"Cu89": "O205 1.98, 9 Cu at 2.46 to 2.56", "Cu93": "9 Cu at 2.45 to 2.54", "Cu94": "9 Cu at 2.47 to 2.51", "Cu108": "O205 2.02, 9 Cu at 2.50 to 2.57", "S109": "H206 1.35, C110 1.76", "O205": "H207 0.97, Cu89 1.98, Cu108 2.02", "H206": "S109 1.35"}, "bader_charges_e": {"Cu89": 0.2, "Cu93": 0.03, "Cu94": 0.01, "Cu108": 0.21, "S109": 0.0, "O205": -1.17, "H206": 0.08}, "work_function_eV": 3.31, "dipole_e_Å": 1.33, "other_bonds_since_the_reactants": "Cu89–O205 formed"}, {"state": "the surface after the step", "is": "a minimum", "lengths_Å": {"O205–Cu108": 1.98}, "bonded_neighbours_Å": {"Cu89": "O205 1.98, 9 Cu at 2.41 to 2.65", "Cu93": "9 Cu at 2.45 to 2.52", "Cu94": "9 Cu at 2.45 to 2.51", "Cu108": "O205 1.98, 9 Cu at 2.44 to 2.65", "O205": "H207 0.97, Cu108 1.98, Cu89 1.98, Cu99 2.00"}, "bader_charges_e": {"Cu89": 0.2, "Cu93": -0.01, "Cu94": 0.02, "Cu108": 0.23, "O205": -1.21}, "work_function_eV": 3.31, "dipole_e_Å": 1.32, "other_bonds_since_the_reactants": "Cu89–O205, Cu96–S181 and Cu99–O205 formed, and Cu99–S181 parted"}, {"state": "the leaving gas", "is": "a molecule of C₆H₆S", "lengths_Å": {"H206–S109": 1.34}, "bonded_neighbours_Å": {"S109": "H206 1.34, C110 1.76", "H206": "S109 1.34"}, "bader_charges_e": {"S109": 0.1, "H206": -0.04}, "homo_lumo_gap_eV": {"r²SCAN+rVV10": 4.36}}], "vibrations_at_its_top": {"method": "r²SCAN+rVV10, harmonic, with imaginary wavenumbers written as negative", "moving_atoms": "C6H7OS", "zero_point_energy_less_the_reactants_eV": -0.07, "wavenumbers_per_cm": [3680, 3194, 3182, 3177, 3167, 3150, 1606, 1602, 1496, 1464, 1361, 1339, 1272, 1196, 1172, 1096, 1087, 1043, 1018, 1012, 1002, 993, 930, 869, 857, 755, 718, 693, 629, 625, 590, 483, 429, 400, 344, 284, 226, 202, 160, 125, 113, 87, 69, 59, -401]}, "positions_Å": {"the saddle": "Cu89 7.23 5.04 12.08; Cu93 7.26 2.55 12.24; Cu94 9.45 3.77 12.15; Cu108 7.30 7.51 12.16; S109 8.04 3.50 14.52; C110 7.81 3.53 16.29; C111 7.33 2.42 16.97; C112 7.24 2.45 18.36; C113 7.60 3.59 19.07; C114 8.06 4.70 18.38; C115 8.18 4.68 17.00; H116 7.01 1.54 16.43; H117 6.87 1.57 18.88; H118 7.52 3.61 20.15; H119 8.33 5.61 18.91; H120 8.55 5.54 16.47; O205 7.34 6.19 13.82; H206 7.76 4.94 14.29; H207 6.47 6.27 14.23", "the surface after the step": "Cu89 7.27 4.94 12.16; Cu93 7.30 2.49 12.08; Cu94 9.44 3.75 12.07; Cu99 9.50 6.25 12.15; Cu108 7.25 7.59 12.16; O205 7.98 6.27 13.45; H207 8.15 6.31 14.40"}}], "rates": {"about": "Rates are by transition-state theory, from each named method's energies on r²SCAN+rVV10's structures, with a value for each temperature. The spread is the range of the methods' logarithms. rev-vdW-DF2 and optB88-vdW are close kin, so their agreement shows little. Gases are ideal, with their translation, rigid rotation, symmetry number and spin. Calculated vibrations are r²SCAN+rVV10's harmonic ones, of the whole molecule and of the surface's light atoms that it engages. A small imaginary one counts as real, and any under 50 cm⁻¹ is raised to that. Every site is taken to cover 0.2 nm², to match the calculated one, to ignore its neighbours and to trap each molecule that strikes it while it's empty. Desorption follows from that by detailed balance. “At once” marks a constant over kT/h, about 10¹³ s⁻¹, where this theory fails and no spread is given. A reaction's rate is how fast an unreacted site is converted for good, if that were its only reaction. A layer's group that leaves as a molecule counts as lost only once it's in the gas. The rate includes the wait for a molecule, so it can't exceed the collisions, and methods that all reach that limit may still differ on the barrier. Tunnelling, other conformers and a weakly bound molecule's free gliding are left out, so the spread isn't the whole error. These are single steps on an ideal face, and not rates of growth.", "celsius": [150, 250, 350, 450], "gas_pressure_Pa": 10, "log10_collisions_with_a_site_per_second": [4.8, 4.7, 4.7, 4.7], "the_whole_molecule": {"vibrations": "calculated", "entropy_of_adsorption_J_per_mol_K_at_250_C_and_1_bar": -150, "desorption": {"log10_rate_constant_per_second": {"r²SCAN+rVV10": ["at once", "at once", "at once", "at once"], "rev-vdW-DF2": ["at once", "at once", "at once", "at once"], "optB88-vdW": ["at once", "at once", "at once", "at once"]}}, "log10_share_of_sites_taken_if_it_did_not_react": {"r²SCAN+rVV10": [-12.1, -12.0, -12.0, -12.0], "rev-vdW-DF2": [-14.4, -13.9, -13.6, -13.3], "optB88-vdW": [-14.1, -13.7, -13.4, -13.1], "spread": [2.3, 1.9, 1.6, 1.3]}}, "reactions": [{"equation": "C₆H₅S* + H₂O → PhSH + OH*", "vibrations": "calculated", "over_its_transition_state_from_the_bound_molecule": {"log10_prefactor_per_second_at_250_C": 13.4, "arrhenius_activation_energy_eV_at_250_C": {"r²SCAN+rVV10": 0.6, "rev-vdW-DF2": 0.48, "optB88-vdW": 0.44}, "log10_rate_constant_per_second": {"r²SCAN+rVV10": [6.2, 7.6, 8.5, 9.2], "rev-vdW-DF2": [7.7, 8.7, 9.5, 10.0], "optB88-vdW": [8.2, 9.2, 9.8, 10.3], "spread": [2.0, 1.6, 1.3, 1.1]}}, "log10_reverse_rate_constant_per_second": {"r²SCAN+rVV10": [11.6, 11.7, 11.8, 11.8], "rev-vdW-DF2": [11.3, 11.5, 11.6, 11.7], "optB88-vdW": [10.6, 10.9, 11.1, 11.3], "spread": [1.0, 0.8, 0.7, 0.5]}, "desorption_of_its_by_product": "at once", "log10_chance_that_a_colliding_molecule_reacts_before_it_leaves": {"r²SCAN+rVV10": [-10.6, -9.2, -8.2, -7.4], "rev-vdW-DF2": [-11.5, -9.9, -8.8, -8.0], "optB88-vdW": [-10.7, -9.2, -8.2, -7.5], "spread": [0.9, 0.7, 0.6, 0.6]}, "log10_rate_per_site_per_second": {"r²SCAN+rVV10": [-5.8, -4.4, -3.5, -2.8], "rev-vdW-DF2": [-6.8, -5.2, -4.1, -3.3], "optB88-vdW": [-5.9, -4.5, -3.5, -2.8], "spread": [1.0, 0.8, 0.6, 0.5]}}]}, "notes_on_the_results": {"doubts": ["The layer is crowded, in that its weakest molecule gains 0.5 eV less than a lone one in r²SCAN+rVV10. Any one molecule's loss can relieve that, so a fast loss may only thin the layer.", "The face has rearranged under the bound molecule, in that 3 of its Cu–S bonds parted. The binding includes that, and no barrier to it was searched for."]}, "run_times": ["r²SCAN+rVV10 relaxation, with the learned potential PET-MAD choosing the steps, 5 runs (194 to 207 atoms): 209 to 3,150 s each on 16 vCPUs (AMD EPYC, Intel Xeon).", "r²SCAN+rVV10 single point, with a search for lower electronic states, 8 runs (194 to 207 atoms): 1,366 to 4,573 s each on 16 vCPUs (AMD EPYC, Intel Xeon).", "r²SCAN+rVV10 relaxation of a molecule in the DFT code, with the learned potential PET-MAD choosing the steps, 2 runs (3 to 13 atoms): 14 to 29 s each on 8 vCPUs (AMD EPYC).", "r²SCAN+rVV10 single point of a molecule in the DFT code, with a search for lower electronic states, 2 runs (3 to 13 atoms): 15 to 35 s each on 8 vCPUs (AMD EPYC).", "search for the step's paths with the learned potential PET-MAD and D3(BJ) (207 atoms): 5,520 s on 32 vCPUs (Intel Xeon).", "r²SCAN+rVV10 search for saddles and their ends in the DFT code, with the learned potential PET-MAD choosing the steps (207 atoms): 3,964 s on 16 vCPUs (AMD EPYC).", "anneals by molecular dynamics, and relaxations with a learned potential, and not DFT (194 atoms): 56 s on one shared H100.", "rev-vdW-DF2 single point of a molecule in the DFT code, with a search for lower electronic states, 2 runs (3 to 13 atoms): 9 to 54 s each on 8 vCPUs (AMD EPYC, Intel Xeon).", "optB88-vdW single point of a molecule in the DFT code, with a search for lower electronic states, 2 runs (3 to 13 atoms): 16 to 57 s each on 8 vCPUs (AMD EPYC, Intel Xeon).", "RPBE single point of a molecule in the DFT code, with a search for lower electronic states, 2 runs (3 to 13 atoms): 6 to 32 s each on 8 vCPUs (AMD EPYC, Intel Xeon).", "rev-vdW-DF2 single point, with a search for lower electronic states (204 atoms): 856 s on 16 vCPUs (AMD EPYC).", "optB88-vdW single point, with a search for lower electronic states (204 atoms): 3,227 s on 16 vCPUs (Intel Xeon).", "RPBE single point, with a search for lower electronic states (204 atoms): 2,438 s on 16 vCPUs (Intel Xeon).", "rev-vdW-DF2 single points on 4 structures in the DFT code, with a search for lower electronic states (207 atoms): 6,954 s on 16 vCPUs (Intel Xeon).", "optB88-vdW single points on 4 structures in the DFT code, with a search for lower electronic states (207 atoms): 4,012 s on 16 vCPUs (Intel Xeon).", "RPBE single points on 4 structures in the DFT code, with a search for lower electronic states (207 atoms): 8,945 s on 16 vCPUs (Intel Xeon).", "r²SCAN+rVV10 force constants by finite differences in the DFT code, 8 runs (194 to 207 atoms): 396 to 8,412 s each on 16 vCPUs (AMD EPYC, Intel Xeon).", "r²SCAN+rVV10 force constants by finite differences in the DFT code, 2 runs (3 to 13 atoms): 57 to 843 s each on 8 vCPUs (AMD EPYC, Intel Xeon)."]}